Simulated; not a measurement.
{"series": "Selective deposition: Hf(NMe₂)₄ [tetrakis(dimethylamido)hafnium], after SiMe₃(NMe₂) [(dimethylamino)trimethylsilane], on two surfaces. The first is bare W(110), and the second is each member in turn", "what_changes": "the second surface", "about": "These values are gathered from the members' own records, and the series may have further members that aren't given here. A pair of members is compared in the methods that have both. The methods disagree on it if two put it in opposite orders, each by more than any stated margin, and it's otherwise too close to tell if one is within that margin. Signs are counted likewise. A percentage is null where the mean size is within the margin. Agreement between methods doesn't show that they're right.", "quantities": [{"quantity": "the inhibitor's binding energy on the first clean surface less that on the second, in eV, which is negative where the first binds it more strongly", "methods_and_checks": ["Plane-wave PAW DFT, on periodic slabs. Learned potentials quenched any glass and proposed the poses and paths, and r²SCAN+rVV10 refined the lowest, so it gives the structures, bond lengths and charges. The other functionals' energies are single points on those structures, with hybrids only where the slab has a gap. A lower pose or path may exist, and only a few sorts of first reaction were searched. This method's transition states missed our check against measurements: r²SCAN+rVV10 put 18 of 19, mostly of small molecules on silicon and metals, lower against the gas than experiments do, and was off by 0.38 eV on average (76% of their mean size, or 3.7 decades in a rate at 250 °C), and rev-vdW-DF2 by 0.30 eV (59%). A second check judged r²SCAN+rVV10's mean errors by pass marks that we fixed beforehand. Its measurements are mostly of small molecules, and its desorptions mostly of weakly bound ones, near 200 K. The 55 free-energy barriers to desorption from metals were 22% off, mostly too high, which passes, but is no better than guessing one value for all (rev-vdW-DF2 was 30% off, mostly too low, and misses). Without Au and Ag r²SCAN+rVV10's error is 32%, which would miss. The 31 on bare oxides and graphite were 18% off, which passes (rev-vdW-DF2 was 29% off, and misses). The 20 prefactors of desorption were 1.5 decades off, mostly too high, which only just passes, but is no better than guessing one value for all. The 16 free-energy barriers to a first reaction on metals were 26% off, mostly too low, which misses (rev-vdW-DF2 was 26% off, mostly too low, and misses). The 14 free-energy barriers to a layer's decomposition on metals were 51% off, mostly too high, which misses, and is no better than guessing one value for all (rev-vdW-DF2 was 50% off, and misses). The worst was four times too high, in a perfect layer that left its fragments no free site, and 3 more layers gave no value. The 10 chances that a precursor reacts at a collision were 4.2 decades off, too high in 8, which misses, and is no better than guessing one value for all (rev-vdW-DF2 was 4.0 decades off, too high in 8, and misses). About half of those references are our estimates from the dose that saturates a face, whereas the calculation is for its best site. The 12 chances that H₂ or CH₄ reacts at a collision with a metal were 1.6 decades off, too high in 12, which passes (rev-vdW-DF2 was 1.0 decades off, too high in 10, and passes). The 43 full layers' densities were 27% off, which misses. On metals the outcome was right for 42 of 43 molecules that react on heating, and 18 of 27 that leave whole, which misses. Another 5 of its slowest cases hadn't ended. No rate was checked for a precursor of Mo, Ru or Hf, on a native oxide, or for any precursor on a layer. These are calculated steps on ideal slabs, and no forecast of whether or where a film grows, even where the methods agree. A rule that we built on such steps called 22 of 50 published cases of selective deposition rightly (44%), where always saying “no selectivity” gets 25."], "members": [{"member": "4H-SiC(0001), with one H on each top Si atom", "r²SCAN+rVV10": -0.97, "rev-vdW-DF2": -0.69, "optB88-vdW": -0.55}, {"member": "4H-SiC(0001), with one OH on each top Si atom", "r²SCAN+rVV10": -0.74, "rev-vdW-DF2": -0.56, "optB88-vdW": -0.36}, {"member": "AlN(0001), with NH₂ on three in four of the top Al atoms and NH₃ on the rest", "r²SCAN+rVV10": -0.76, "rev-vdW-DF2": -0.56, "optB88-vdW": -0.38}, {"member": "GaN(0001), with OH on three in four of the top Ga atoms and H₂O on the rest", "r²SCAN+rVV10": -0.71, "rev-vdW-DF2": -0.53, "optB88-vdW": -0.35}, {"member": "aminated monoclinic HfO₂(001), with 3.8 bridging NH₂ and 3.8 bridging OH per nm²", "r²SCAN+rVV10": -0.66, "rev-vdW-DF2": -0.51, "optB88-vdW": -0.32}, {"member": "amorphous Al₂O₃ with 7.2 F per nm²", "r²SCAN+rVV10": 0.52, "rev-vdW-DF2": 0.66, "optB88-vdW": 0.89}, {"member": "amorphous Al₂O₃ with 7.2 OH per nm²", "r²SCAN+rVV10": -0.2, "rev-vdW-DF2": -0.07, "optB88-vdW": 0.14}, {"member": "amorphous HfO₂ with 6.7 F per nm²", "r²SCAN+rVV10": 0.18, "rev-vdW-DF2": 0.17, "optB88-vdW": 0.43}, {"member": "amorphous HfO₂ with 6.7 OH per nm²", "r²SCAN+rVV10": -0.21, "rev-vdW-DF2": -0.22, "optB88-vdW": 0.04}, {"member": "amorphous InGaZnO₄ with 6.9 OH per nm²", "r²SCAN+rVV10": -0.36, "rev-vdW-DF2": -0.22, "optB88-vdW": 0.03}, {"member": "amorphous Si₂N₂O with 1.7 NH₂, 3.4 OH and 3.4 NH per nm²", "r²SCAN+rVV10": -0.57, "rev-vdW-DF2": -0.38, "optB88-vdW": -0.2}, {"member": "amorphous Si₃N₄ with 4.3 F and 4.3 NH per nm²", "r²SCAN+rVV10": -0.62, "rev-vdW-DF2": -0.4, "optB88-vdW": -0.22}, {"member": "amorphous Si₃N₄ with 4.3 NH₂ and 4.3 NH per nm²", "r²SCAN+rVV10": -0.67, "rev-vdW-DF2": -0.47, "optB88-vdW": -0.28}, {"member": "amorphous Ta₂O₅ with 4.7 OH per nm²", "r²SCAN+rVV10": -0.04, "rev-vdW-DF2": -0.02, "optB88-vdW": 0.27}, {"member": "amorphous TiO₂ with 4.1 OH per nm²", "r²SCAN+rVV10": -0.16, "rev-vdW-DF2": -0.11, "optB88-vdW": 0.13}, {"member": "bare amorphous Al₂O₃", "r²SCAN+rVV10": 0.57, "rev-vdW-DF2": 0.66, "optB88-vdW": 0.83}, {"member": "bare amorphous HfO₂", "r²SCAN+rVV10": 0.42, "rev-vdW-DF2": 0.43, "optB88-vdW": 0.63}, {"member": "chlorinated monoclinic HfO₂(-111), with 2.3 terminal Cl and 6.9 bridging Cl per nm²", "r²SCAN+rVV10": -0.87, "rev-vdW-DF2": -0.65, "optB88-vdW": -0.48}, {"member": "hydroxylated hexagonal La₂O₃(0001), with 10.0 OH per nm²", "r²SCAN+rVV10": -0.59, "rev-vdW-DF2": -0.43, "optB88-vdW": -0.25}, {"member": "hydroxylated monoclinic HfO₂(-111), with 2.3 terminal OH and 2.3 bridging OH per nm²", "r²SCAN+rVV10": -0.13, "rev-vdW-DF2": -0.12, "optB88-vdW": 0.08}, {"member": "hydroxylated monoclinic ZrO₂(-111), with 4.5 bridging OH per nm²", "note": "Its binding on ZrO₂ has these doubts. The face has rearranged under the bound molecule, in that 1 of its Zr–O bonds parted. The binding includes that, and no barrier to it was searched for.", "r²SCAN+rVV10": -0.26, "rev-vdW-DF2": -0.19, "optB88-vdW": 0.03}, {"member": "hydroxylated rutile SnO₂(110), with 4.7 terminal OH and 4.7 bridging OH per nm²", "r²SCAN+rVV10": -0.6, "rev-vdW-DF2": -0.39, "optB88-vdW": -0.22}, {"member": "hydroxylated wurtzite ZnO(0001), with 5.6 bridging OH per nm²", "note": "Its binding on ZnO has these doubts. The face has rearranged under the bound molecule, in that 4 of its Zn–O bonds parted. The binding includes that, and no barrier to it was searched for.", "r²SCAN+rVV10": -0.37, "rev-vdW-DF2": -0.49, "optB88-vdW": -0.24}, {"member": "methylated amorphous SiO₂ (a model of SiOCH), with 2.8 Si–CH₃ and 1.4 OH per nm²", "r²SCAN+rVV10": -0.54, "rev-vdW-DF2": -0.31, "optB88-vdW": -0.15}, {"member": "β-Si₃N₄(0001) with 6.0 Cl and 6.0 NH per nm²", "r²SCAN+rVV10": -0.97, "rev-vdW-DF2": -0.71, "optB88-vdW": -0.57}, {"member": "β-Si₃N₄(0001) with 6.0 OH and 6.0 NH per nm²", "r²SCAN+rVV10": -0.44, "rev-vdW-DF2": -0.19, "optB88-vdW": -0.04}, {"member": "β-Si₃N₄(0001) with 6.0 Si–H and 6.0 NH per nm²", "r²SCAN+rVV10": -0.82, "rev-vdW-DF2": -0.58, "optB88-vdW": -0.42}], "agreement": {"margin": 0.05, "all methods": {"on_each_member's_sign": {"agree": 19, "disagree": 3, "too_close_to_tell": 5}, "on_each_pair's_order": {"agree": 300, "disagree": 7, "too_close_to_tell": 44}}, "rev-vdW-DF2 against r²SCAN+rVV10": {"on_each_member's_sign": {"agree": 26, "disagree": 0, "too_close_to_tell": 1}, "on_each_pair's_order": {"agree": 303, "disagree": 6, "too_close_to_tell": 42}, "mean_difference": 0.137, "mean_absolute_difference_as_percent_of_the_mean_size": 28.5, "mean_absolute_difference_in_changes_between_members_as_percent_of_their_mean_size": 23.9}, "optB88-vdW against r²SCAN+rVV10": {"on_each_member's_sign": {"agree": 19, "disagree": 3, "too_close_to_tell": 5}, "on_each_pair's_order": {"agree": 310, "disagree": 3, "too_close_to_tell": 38}, "mean_difference": 0.335, "mean_absolute_difference_as_percent_of_the_mean_size": 64.8, "mean_absolute_difference_in_changes_between_members_as_percent_of_their_mean_size": 16.6}}}]}